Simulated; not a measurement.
{"formula": "Ge2MoF8", "space_group": "P-1", "property": "orbital make-up of the electronic states", "method": {"name": "r²SCAN+U+rVV10 (U = 2.7 eV on Mo), with Löwdin's projections of the states", "program": "our DFT code", "known_error": "In our tests on eleven compounds of Cr to Ni, VASP's U, which acts on other orbitals than our DFT code's, gave the d states 1 to 9 points more of the valence edge, in one made the lowest empty state another band's, and moved the d states' centre up by up to 0.4 eV and the anion's p down by up to 0.6 in the five where those were compared, while another choice of orbitals often changes a share by 10 to 60% of itself."}, "notes": ["Our DFT code projects the states on free atoms' orbitals, made orthogonal by Löwdin's method, and our own script averages over energy, so counts and shares are approximate.", "A shell's centre is the mean energy of the middle 80% of its filled states, over all its element's atoms, and its marks are the means around their 10% and 90% points. Its count includes its share of the bonds, so a formally empty shell has one too.", "What a shell has below the lowest energy that is counted, as in the 2s bands of N, O and F, is left out, so its count can be short.", "Energies are from the valence-band top, and states are counted down to −12 eV, or −17 for Ge 4s. A shell may have gaps between its marks, so its centre is a mean and needn't be a level. Weight in a distant band can pull a mark far out, and the centre too.", "The U lowers the filled states of the shell that it acts on and raises the empty ones, so these figures depend on its size.", "The shares of the highest filled and the lowest empty state are means over any states that are degenerate with them. Those within 0.3 eV can differ, since a flatter band nearby can outweigh that state.", "The rest of the states lies in shells that aren't named, such as most elements' outer s, or in no orbital, as between the atoms. Most metals' empty p shells aren't projected on, so their neighbours' counts and shares take in part of that weight.", "The remaining notes are on the crystal's structure and ground state.", "r²SCAN+U+rVV10 can choose the wrong magnetic order, or give one to a crystal that really has none."], "caution": "The crystal's structure or ground state is in some doubt; see the notes after the results.", "structure": {"cell": {"a": 4.921, "b": 5.304, "c": 6.498, "alpha": 75.03, "beta": 72.01, "gamma": 87.57}, "sites": [["Ge", "2i", 0.2868, 0.3976, 0.3298], ["Mo", "1a", 0, 0, 0], ["F", "2i", 0.093, 0.6989, 0.5282], ["F", "2i", 0.1708, 0.6453, 0.086], ["F", "2i", 0.249, 0.144, 0.1287], ["F", "2i", 0.29, 0.0922, 0.7156]], "relaxed_in": "r²SCAN+U+rVV10 (U = 2.7 eV on Mo)", "starting_structure": "a calculated one from the Alexandria database"}, "values": {"filled_shells": {"Ge 4s": {"electrons_per_atom": 1.7, "centre_eV": -4.14, "lower_mark_eV": -8.6, "upper_mark_eV": -0.8}, "Ge 4p": {"electrons_per_atom": 0.9, "centre_eV": -4.0, "lower_mark_eV": -6.4, "upper_mark_eV": -0.9}, "Mo 4d": {"electrons_per_atom": 3.4, "centre_eV": -3.91, "lower_mark_eV": -6.7, "upper_mark_eV": -0.2}, "F 2p": {"electrons_per_atom": 5.5, "centre_eV": -4.44, "lower_mark_eV": -6.6, "upper_mark_eV": -2.9}}, "shares_within_0.3_eV_of_the_valence_band_top_percent": {"Mo 4d": 52, "F 2p": 40, "Ge 4s": 4, "Ge 4p": 2, "the rest": 2}, "shares_within_0.3_eV_of_the_conduction_band_bottom_percent": {"Mo 4d": 73, "F 2p": 22, "Ge 4p": 2, "the rest": 3}, "shares_of_the_highest_filled_state_percent": {"Mo 4d": 51, "F 2p": 42, "Ge 4s": 3, "Ge 4p": 2, "the rest": 2}, "shares_of_the_lowest_empty_state_percent": {"Mo 4d": 73, "F 2p": 18, "Ge 4p": 6, "the rest": 2}, "other_spins_edge_below_the_valence_band_top_eV": 0.68, "other_spins_edge_above_the_conduction_band_bottom_eV": 1.06, "top_and_bottom_have_opposite_spins": false}, "ground_state": {"method": "r²SCAN+U+rVV10", "program": "our DFT code", "energy_above_hull_meV_per_atom": 106, "magnetic_order": "ferromagnetic", "kind_of_order_is_decided_in_this_method": false}, "notes_on_the_results": {"notes": ["The remaining notes are on the crystal's structure and ground state.", "The crystal's relaxation moved far from the starting structure.", "The magnetic order is undecided, since the lowest states are too close to rank with confidence.", "The gap depends on the order: in r²SCAN+U+rVV10 and on the same k-points, another state, with opposed spins and no net moment, has a gap that is 0.14 eV wider.", "The electrons with a U may settle in several states, and this is the lowest that a search found in this cell.", "The gap in r²SCAN+U+rVV10 may be too narrow, but a U on Mo or W can also open a gap in a crystal that is really a metal."]}, "run_times": {"this_property": ["Our DFT code, r²SCAN+U+rVV10 single point with density of states (11 atoms, 150 k-points, 1,320-point k-mesh for the density of states, spin-polarised): 76 s on 16 vCPUs (AMD EPYC)."]}}